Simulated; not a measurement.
{"formula": "CuGaBrCl3", "space_group": "P1", "property": "phonon spectrum", "method": {"name": "harmonic phonons by finite displacements in r²SCAN+rVV10", "program": "The DFT code for the forces and phonopy 4.13 for the dynamical matrices, with our own scripts for the force constants, their interpolation and the sums", "known_error": "In our tests of r²SCAN on insulators without moments, the highest optical frequency at Γ, without any longitudinal shift, was typically 1.3% from the measured one (91 crystals) and the entropy at 298 K 1.2% (62), with nine in ten within about 6 and 4%, but one soft polar mode was 30% too low. Those tests had phonopy's usual interpolation, and not this one, which hasn't been tested against measurement. It's least sure for the softest sound waves, which it can make too stiff or too soft, and so for the displacements, above all in layers, chains or molecules."}, "notes": ["The force constants are from frozen waves at 8 distinct wavevectors, on a superlattice that is at least 10 Å across.", "The LO–TO splitting is from Born charges and ε∞ found by perturbation theory with r²SCAN.", "The optical frequencies at Γ are without the shift of the longitudinal modes.", "The sums over the modes are given whether or not the crystal survives to each temperature, and leave out anharmonicity and thermal expansion.", "An instability between the calculated wavevectors could be missed, as could a weak one to a uniform strain.", "The Debye temperature is that of a Debye spectrum with the same mean frequency, and can lie far from the usual one, which rests on the sound waves.", "Wavevectors q are in the reciprocal axes of the conventional cell.", "The remaining notes are on the crystal's structure and ground state.", "r²SCAN binds monovalent Cu in halides too weakly against divalent Cu and the metal, by 0.3 to 0.5 eV for each Cu atom in our tests against measurement. So it makes the real CuCl, CuBr and CuI unstable, and halides with less Cu too stable.", "r²SCAN+rVV10 puts Cu's and Ag's filled d levels too high, so such a compound's gap is typically 1 to 2 eV too narrow, and can close."], "values": {"has_imaginary_modes": false, "highest_frequency_cm-1": 378, "optical_frequencies_at_gamma_cm-1": [54, 66, 79, 97, 107, 112, 133, 160, 205, 210, 220, 259, 336, 352, 354], "highest_longitudinal_frequency_at_gamma_cm-1": 378, "frequencies_at_zone_boundary_cm-1": {"q = (1/2, 0, 1/2)": [30, 43, 50, 59, 73, 77, 98, 100, 109, 128, 160, 206, 215, 220, 258, 333, 357, 370], "q = (0, 1/2, 1/2)": [33, 42, 50, 57, 72, 79, 98, 99, 109, 130, 160, 202, 217, 219, 259, 337, 355, 370], "q = (1/2, 0, 0)": [38, 46, 48, 55, 71, 77, 96, 105, 109, 128, 160, 206, 215, 217, 262, 345, 353, 362], "q = (0, 1/2, 0)": [38, 44, 50, 57, 70, 82, 91, 103, 109, 128, 159, 209, 214, 216, 262, 339, 354, 368], "q = (1/2, 1/2, 1/2)": [40, 46, 47, 53, 67, 71, 97, 102, 107, 131, 159, 202, 216, 223, 261, 338, 357, 364], "q = (1/2, 1/2, 0)": [40, 43, 47, 53, 61, 76, 87, 102, 113, 134, 160, 199, 215, 224, 261, 338, 355, 365], "q = (0, 0, 1/2)": [44, 48, 53, 64, 67, 80, 94, 101, 110, 128, 161, 208, 211, 222, 260, 338, 355, 375]}, "dispersion_cm-1": {"(ζ, 0, 0)": {"ζ = 0": [0, 0, 0, 55, 67, 80, 100, 108, 112, 135, 161, 207, 214, 220, 265, 343, 352, 363], "ζ = 1/8*": [14, 17, 24, 55, 67, 79, 99, 107, 111, 134, 161, 207, 214, 220, 265, 344, 352, 362], "ζ = 1/4*": [26, 32, 43, 53, 68, 78, 98, 105, 110, 132, 161, 206, 214, 219, 264, 344, 352, 362], "ζ = 3/8*": [34, 43, 49, 54, 70, 77, 97, 105, 109, 130, 161, 205, 214, 218, 263, 344, 353, 362], "ζ = 1/2": [38, 46, 48, 55, 71, 77, 96, 105, 109, 128, 160, 206, 215, 217, 262, 345, 353, 362]}, "(0, ζ, 0)": {"ζ = 0": [0, 0, 0, 54, 68, 80, 97, 110, 112, 134, 161, 205, 212, 223, 265, 339, 352, 369], "ζ = 1/8*": [14, 17, 26, 54, 68, 79, 96, 107, 112, 133, 161, 206, 212, 222, 265, 339, 352, 369], "ζ = 1/4*": [26, 32, 47, 54, 68, 77, 95, 104, 112, 131, 160, 207, 213, 220, 264, 339, 353, 368], "ζ = 3/8*": [34, 41, 51, 57, 69, 79, 93, 103, 110, 129, 159, 208, 213, 218, 262, 339, 354, 368], "ζ = 1/2": [38, 44, 50, 57, 70, 82, 91, 103, 109, 128, 159, 209, 214, 216, 262, 339, 354, 368]}, "(0, 0, ζ)": {"ζ = 0": [0, 0, 0, 54, 66, 84, 99, 107, 112, 139, 160, 205, 210, 222, 262, 340, 354, 373], "ζ = 1/8*": [17, 17, 24, 54, 67, 82, 98, 106, 112, 138, 160, 206, 210, 222, 262, 339, 354, 374], "ζ = 1/4*": [31, 32, 46, 54, 67, 79, 96, 104, 112, 134, 161, 207, 211, 222, 261, 339, 355, 374], "ζ = 3/8*": [40, 43, 53, 61, 67, 78, 94, 102, 111, 130, 161, 208, 211, 221, 261, 338, 355, 374], "ζ = 1/2": [44, 48, 53, 64, 67, 80, 94, 101, 110, 128, 161, 208, 211, 222, 260, 338, 355, 375]}}, "density_of_states": {"bin_width_cm-1": 20, "percent_of_modes": [0, 5, 17, 11, 7, 10, 6, 3, 3, 0, 13, 3, 1, 4, 0, 0, 4, 7, 5]}, "mean_frequency_cm-1": 160, "mean_frequency_by_element_cm-1": {"Cu": 96, "Ga": 191, "Br": 117, "Cl": 186}, "debye_temperature_of_the_mean_frequency_K": 308, "widest_gap_cm-1": 64, "branch_groups": [{"branches": 9, "range_cm-1": [0, 114], "kinetic_energy_percent": {"Cl": 40, "Cu": 24, "Br": 20, "Ga": 15}}, {"branches": 1, "range_cm-1": [128, 139], "kinetic_energy_percent": {"Cl": 65, "Ga": 23}}, {"branches": 1, "range_cm-1": [159, 163], "kinetic_energy_percent": {"Br": 59, "Cu": 30}}, {"branches": 3, "range_cm-1": [199, 224], "kinetic_energy_percent": {"Cl": 80, "Cu": 15}}, {"branches": 1, "range_cm-1": [258, 269], "kinetic_energy_percent": {"Br": 45, "Ga": 34, "Cl": 20}}, {"branches": 3, "range_cm-1": [333, 378], "kinetic_energy_percent": {"Cl": 68, "Ga": 31}}], "zero_point_energy_meV_per_atom": 29.8, "vibrational_free_energy_meV_per_atom": {"50 K": 29, "100 K": 22, "200 K": -2, "298 K": -37, "600 K": -186, "1000 K": -444}, "vibrational_entropy_J_per_K_mol_atoms": {"50 K": 7.0, "100 K": 16.2, "200 K": 29.6, "298 K": 38.6, "600 K": 55.4, "1000 K": 68.0}, "isochoric_heat_capacity_J_per_K_mol_atoms": {"50 K": 10.0, "100 K": 16.5, "200 K": 21.7, "298 K": 23.3, "600 K": 24.5, "1000 K": 24.8}, "isochoric_specific_heat_at_298_K_J_per_g_K": 0.438, "mean_on_site_force_constant_N_per_m": {"Cu": 49, "Ga": 216, "Br": 94, "Cl": 97}, "rms_displacement_along_one_axis_at_298_K_Å": {"Cu": 0.183, "Ga": 0.135, "Br": 0.155, "Cl": 0.158}, "rms_displacement_along_one_axis_at_0_K_Å": {"Cu": 0.063, "Ga": 0.049, "Br": 0.053, "Cl": 0.064}, "rms_displacement_by_axis_at_298_K_Å": {"Cu": {"a": 0.19, "b": 0.182, "c": 0.178}, "Ga": {"a": 0.141, "b": 0.139, "c": 0.129}, "Br": {"a": 0.165, "b": 0.143, "c": 0.175}, "Cl": {"a": 0.157, "b": 0.159, "c": 0.149}}}, "structure": {"cell": {"a": 5.367, "b": 5.351, "c": 6.341, "alpha": 65.41, "beta": 66.13, "gamma": 90.4}, "sites": [["Cu", "1a", 0, 0, 0], ["Ga", "1a", 0.7646, 0.2513, 0.4912], ["Br", "1a", 0.3955, 0.8615, 0.7453], ["Cl", "1a", 0.1255, 0.1408, 0.2469], ["Cl", "1a", 0.6435, 0.6071, 0.2458], ["Cl", "1a", 0.8793, 0.3727, 0.7369]], "relaxed_in": "r²SCAN+rVV10", "starting_structure": "a calculated one from the Open Quantum Materials Database"}, "ground_state": {"method": "r²SCAN+rVV10", "program": "dft", "energy_above_hull_meV_per_atom": 2, "magnetic_order": "none"}, "notes_on_the_results": {"notes": ["For the interpolation, each force constant, apart from the dipoles' part, which is summed by Ewald's method, is shared among its pair's periodic images, with weights that fall as the seventh power of their distance, and the shares are then adjusted to meet Born and Huang's conditions of rotational invariance and zero stress. That leaves the modes at the superlattice's own wavevectors as they were calculated.", "The zone's boundary is listed only where a wave doubles the cell. The softest mode there has 29% of its kinetic energy on Cu, 29% on Br, 23% on Cl and 19% on Ga. Cu moves furthest.", "The dispersion's lines are in the reciprocal axes of the conventional cell, and run from Γ up to the wave that doubles the primitive cell. A point with * is interpolated, which is least sure for the lowest branches, and can make a real mode imaginary, or an imaginary one real. At ζ = 0 the longitudinal modes have their shift for that direction."]}, "run_times": {"this_property": ["r²SCAN+rVV10 single point, 37 runs (6 atoms, 192 k-points): 26 to 46 s each on 4 vCPUs (Intel Xeon), summing to 22 min.", "r²SCAN+rVV10 single point, 126 runs (12 atoms, 96 k-points): 6 to 34 s each on 16 vCPUs, summing to 30 min.", "r²SCAN DFPT permittivity and Born charges with their ground state (6 atoms, 120 k-points, further k-points of its own for the field's response): 24 s on 16 vCPUs (Intel Xeon).", "phonopy, phonon spectrum and thermal properties from given force constants (6 atoms): 3 s on 4 vCPUs (AMD EPYC).", "phonopy, phonon spectrum and thermal properties from given force constants (6 atoms): 8 s on 1 vCPU (Intel Xeon).", "phonopy, phonon density of states from given force constants (6 atoms): 3 s on 1 vCPU (Intel Xeon).", "phonopy, phonon dispersion from given force constants (6 atoms): 1 s on 1 vCPU (Intel Xeon).", "Together these used 9.6 vCPU-hours."]}}